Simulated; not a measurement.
{"material": "amorphous B₂Hf₂O₇ on GaP", "family": "amorphous insulators on silicon, germanium and other cubic channels", "design": {"channel": "GaP", "host": "Hf", "guest": "B", "share": 0.5, "nitrogen": 0}, "what": "one cell of amorphous B₂Hf₂O₇", "formula": "Hf20B20O70", "method": "Quenched from the melt with the learned potential PET-MAD, which also gave the vibrations, and relaxed with its cell in r²SCAN (our DFT code). The gap with vibrations is from one snapshot, so its difference from the gap at rest is noisy. A gap is at Γ. It passes over one filled level for every 20 anions, and up to as many empty ones that are spread over fewer than ten atoms. The optical permittivity is from r²SCAN in VASP.", "check_against_measurements": {"summary": "This method failed its check, against internal photoemission from one group on 12 channels and photoemission from seven groups on silicon. Between channels, a change in the insulator's conduction edge over the channel's valence edge was 0.68 eV off (root mean square), where 0.5 was allowed and predicting no change gives 0.70. A change of insulator was 0.69 eV off for electrons, against 0.64, and 0.87 for holes, against 0.92. Without silica, both were about twice as far off as predicting no change. Against internal photoemission, the conduction edges of insulators other than silica lay 0.5 eV too low on silicon, on average, and 0.5 eV too high on germanium. Barriers for holes were 0.7 eV too high on average, and Al₂O₃'s and HfO₂'s on silicon 0.9 to 2.3 eV too high. Nine of the alloy channels weren't compared, SiGe among them. The channel's gap, which the barrier for electrons subtracts, is unchecked, as are the density, the permittivity and the bonds.", "properties": {}}, "caveats": ["By our own rule, a cell is partly crystallised if its cations' strongest Bragg peak is over half a perfect crystal's. Glassy ones have 0.15 to 0.4 of it, and some lie between.", "The hybrid's gaps of these glasses can miss those of real films by about 2 eV either way. Silica's is 9.9 eV against a measured 8.9 (Afanas'ev and Stesmans, 2000)."], "quench_ps": 14.1, "partly_crystallised": false, "density_g_cm3": 6.034, "optical_permittivity_zz": 3.243, "gap_ev": {"r2scan": 4.918, "hse06": 6.073, "dielectric_dependent_pbe0": 7.418, "dielectric_dependent_pbe0_with_vibrations": 7.029}, "cations": {"B": {"anions_around": 3.15, "median_bond_angstrom": 1.38}, "Hf": {"anions_around": 6.35, "median_bond_angstrom": 2.129}}, "largest_force_left_ev_angstrom": 0.046, "structure_from_learned_potential": {"lattice_angstrom": [[11.222, 0.0, 0.0], [0.0, 11.222, 0.0], [0.0, 0.0, 11.222]], "sites_fractional": [["Hf", 0.2957, 0.7771, 0.7871], ["O", 0.3607, 0.5959, 0.8375], ["O", 0.82, 0.0191, 0.3617], ["Hf", 0.6996, 0.6494, 0.3785], ["B", 0.0622, 0.5058, 0.4151], ["Hf", 0.8427, 0.8899, 0.9327], ["O", 0.0802, 0.6642, 0.1284], ["B", 0.9197, 0.4802, 0.9092], ["B", 0.1, 0.7304, 0.0186], ["O", 0.3124, 0.2337, 0.1746], ["B", 0.0066, 0.2826, 0.4614], ["O", 0.2171, 0.4444, 0.7898], ["O", 0.4186, 0.1435, 0.5701], ["B", 0.1263, 0.8842, 0.2926], ["B", 0.285, 0.7902, 0.399], ["B", 0.6714, 0.3818, 0.5267], ["O", 0.8971, 0.0564, 0.0109], ["O", 0.3976, 0.411, 0.3314], ["B", 0.2785, 0.0719, 0.7585], ["O", 0.5262, 0.1974, 0.9731], ["O", 0.7805, 0.7759, 0.4746], ["O", 0.9425, 0.5309, 0.4424], ["O", 0.5822, 0.7584, 0.2917], ["Hf", 0.6452, 0.2785, 0.0714], ["O", 0.0891, 0.3669, 0.4151], ["O", 0.0462, 0.9396, 0.3614], ["B", 0.7108, 0.7057, 0.8416], ["O", 0.2998, 0.9607, 0.7087], ["O", 0.398, 0.4489, 0.5892], ["O", 0.1717, 0.1233, 0.7457], ["O", 0.7442, 0.4714, 0.4662], ["O", 0.5638, 0.9196, 0.4721], ["O", 0.3873, 0.4037, 0.9135], ["O", 0.7607, 0.7122, 0.955], ["Hf", 0.523, 0.5389, 0.9284], ["Hf", 0.4227, 0.9688, 0.5765], ["O", 0.9432, 0.2035, 0.7594], ["O", 0.491, 0.633, 0.0655], ["O", 0.9767, 0.2451, 0.009], ["O", 0.41, 0.0826, 0.2996], ["B", 0.3378, 0.1739, 0.2817], ["O", 0.2809, 0.2323, 0.3773], ["O", 0.1495, 0.5609, 0.4858], ["O", 0.7576, 0.7901, 0.7644], ["Hf", 0.4174, 0.6246, 0.5652], ["Hf", 0.7917, 0.2819, 0.7726], ["O", 0.0677, 0.5438, 0.6815], ["O", 0.5913, 0.6595, 0.5382], ["Hf", 0.334, 0.1936, 0.9889], ["O", 0.8106, 0.6262, 0.2474], ["B", 0.0843, 0.2939, 0.0438], ["O", 0.3904, 0.8345, 0.1946], ["O", 0.8457, 0.4428, 0.8235], ["B", 0.5146, 0.4219, 0.2863], ["O", 0.6801, 0.9569, 0.941], ["O", 0.0037, 0.9073, 0.6168], ["Hf", 0.6701, 0.8221, 0.5976], ["O", 0.8031, 0.192, 0.1459], ["O", 0.0916, 0.5292, 0.2887], ["O", 0.63, 0.0044, 0.1967], ["O", 0.2001, 0.0525, 0.9779], ["O", 0.4143, 0.0381, 0.0515], ["O", 0.1819, 0.7787, 0.3377], ["B", 0.1057, 0.4942, 0.7859], ["O", 0.127, 0.817, 0.7643], ["O", 0.887, 0.5066, 0.0228], ["O", 0.4027, 0.8723, 0.903], ["O", 0.1567, 0.9187, 0.1819], ["O", 0.5588, 0.5362, 0.3008], ["B", 0.0388, 0.8904, 0.7294], ["Hf", 0.8009, 0.0116, 0.1933], ["Hf", 0.2205, 0.3787, 0.2739], ["Hf", 0.51, 0.9327, 0.2966], ["O", 0.8957, 0.3289, 0.4892], ["O", 0.1692, 0.2728, 0.9593], ["B", 0.8621, 0.1825, 0.03], ["Hf", 0.2861, 0.9131, 0.0567], ["O", 0.1039, 0.3438, 0.1496], ["B", 0.1512, 0.5993, 0.2074], ["O", 0.2117, 0.7576, 0.9805], ["B", 0.1523, 0.5868, 0.6034], ["O", 0.7767, 0.2304, 0.9476], ["O", 0.3264, 0.8955, 0.4414], ["O", 0.4311, 0.7815, 0.6574], ["B", 0.3164, 0.4789, 0.8476], ["Hf", 0.9437, 0.0084, 0.4848], ["O", 0.2682, 0.5669, 0.194], ["B", 0.6737, 0.0424, 0.6881], ["O", 0.9789, 0.9558, 0.8216], ["O", 0.7577, 0.9953, 0.6138], ["O", 0.6185, 0.635, 0.8128], ["O", 0.3588, 0.6879, 0.4061], ["O", 0.3721, 0.1233, 0.8211], ["O", 0.8441, 0.8544, 0.1158], ["O", 0.5833, 0.3333, 0.4603], ["Hf", 0.439, 0.6619, 0.225], ["O", 0.6714, 0.138, 0.7585], ["O", 0.2473, 0.6542, 0.6401], ["O", 0.5695, 0.9672, 0.7054], ["Hf", 0.0507, 0.1217, 0.8739], ["Hf", 0.8748, 0.6644, 0.0937], ["B", 0.8651, 0.4444, 0.4672], ["O", 0.5625, 0.3373, 0.2172], ["O", 0.0414, 0.4934, 0.8874], ["O", 0.697, 0.3547, 0.6378], ["Hf", 0.4152, 0.3025, 0.4967], ["O", 0.6389, 0.428, 0.9901], ["O", 0.9939, 0.7575, 0.9702], ["O", 0.0249, 0.1667, 0.4765], ["Hf", 0.5243, 0.0189, 0.8977]]}, "structure_after_r2scan": {"lattice_angstrom": [[10.993, -0.112, -0.144], [-0.112, 10.773, 0.19], [-0.144, 0.19, 11.406]], "sites_fractional": [["Hf", 0.2958, 0.7782, 0.7901], ["O", 0.3635, 0.6016, 0.8468], ["O", 0.7557, 0.9883, 0.3506], ["Hf", 0.7136, 0.6555, 0.3863], ["B", 0.0649, 0.4856, 0.4197], ["Hf", 0.8461, 0.888, 0.9287], ["O", 0.0728, 0.6759, 0.1407], ["B", 0.9249, 0.4868, 0.9185], ["B", 0.0964, 0.7302, 0.0268], ["O", 0.3253, 0.2355, 0.1672], ["B", 0.9834, 0.2567, 0.4435], ["O", 0.2203, 0.446, 0.7897], ["O", 0.4031, 0.1401, 0.5713], ["B", 0.0934, 0.8765, 0.2716], ["B", 0.2614, 0.7843, 0.3946], ["B", 0.6684, 0.3854, 0.5418], ["O", 0.9129, 0.0556, 0.0074], ["O", 0.4064, 0.4171, 0.3251], ["B", 0.2834, 0.0784, 0.7523], ["O", 0.5402, 0.2056, 0.9668], ["O", 0.7843, 0.7887, 0.495], ["O", 0.9493, 0.5232, 0.4536], ["O", 0.6057, 0.7726, 0.2895], ["Hf", 0.6585, 0.2568, 0.0914], ["O", 0.0734, 0.3434, 0.4008], ["O", 0.9872, 0.912, 0.319], ["B", 0.7121, 0.6985, 0.8414], ["O", 0.3031, 0.9614, 0.7079], ["O", 0.3965, 0.4399, 0.589], ["O", 0.1736, 0.1289, 0.7383], ["O", 0.7456, 0.4759, 0.48], ["O", 0.5488, 0.9156, 0.4716], ["O", 0.3934, 0.4025, 0.9208], ["O", 0.754, 0.7, 0.9565], ["Hf", 0.5331, 0.5407, 0.9447], ["Hf", 0.4013, 0.9615, 0.5592], ["O", 0.9418, 0.2231, 0.7614], ["O", 0.4894, 0.6393, 0.0734], ["O", 0.9883, 0.2568, 0.9953], ["O", 0.4339, 0.0916, 0.3063], ["B", 0.3501, 0.1768, 0.2756], ["O", 0.281, 0.2285, 0.3637], ["O", 0.1615, 0.5243, 0.4981], ["O", 0.7624, 0.788, 0.766], ["Hf", 0.4085, 0.6205, 0.56], ["Hf", 0.7873, 0.2931, 0.7862], ["O", 0.0602, 0.5365, 0.6823], ["O", 0.587, 0.6542, 0.5316], ["Hf", 0.3479, 0.2042, 0.9851], ["O", 0.8263, 0.6279, 0.263], ["B", 0.0983, 0.3088, 0.028], ["O", 0.4072, 0.8543, 0.205], ["O", 0.8412, 0.4614, 0.835], ["B", 0.5285, 0.4229, 0.2862], ["O", 0.6827, 0.9513, 0.9296], ["O", 0.9968, 0.9041, 0.6112], ["Hf", 0.6475, 0.8136, 0.6113], ["O", 0.8452, 0.1971, 0.1512], ["O", 0.0957, 0.5309, 0.3014], ["O", 0.6544, 0.0507, 0.1608], ["O", 0.2044, 0.0532, 0.9743], ["O", 0.4258, 0.0408, 0.0467], ["O", 0.1582, 0.7581, 0.3211], ["B", 0.1049, 0.4928, 0.7881], ["O", 0.1225, 0.8126, 0.7644], ["O", 0.8998, 0.5007, 0.0331], ["O", 0.4026, 0.8728, 0.9054], ["O", 0.1512, 0.9262, 0.1805], ["O", 0.5764, 0.5413, 0.3014], ["B", 0.0341, 0.8891, 0.7246], ["Hf", 0.8334, 0.0096, 0.1948], ["Hf", 0.2211, 0.388, 0.2648], ["Hf", 0.5617, 0.9578, 0.29], ["O", 0.8826, 0.3128, 0.4891], ["O", 0.182, 0.2818, 0.9486], ["B", 0.8809, 0.1878, 0.0302], ["Hf", 0.2928, 0.9145, 0.06], ["O", 0.1188, 0.365, 0.1293], ["B", 0.1524, 0.6336, 0.2387], ["O", 0.2099, 0.7563, 0.9882], ["B", 0.1516, 0.5713, 0.6068], ["O", 0.78, 0.2287, 0.9575], ["O", 0.2702, 0.8903, 0.4507], ["O", 0.4371, 0.7779, 0.6547], ["B", 0.3197, 0.4807, 0.8526], ["Hf", 0.8909, 0.9654, 0.4815], ["O", 0.269, 0.5908, 0.2089], ["B", 0.6684, 0.045, 0.6829], ["O", 0.9765, 0.9593, 0.8105], ["O", 0.7504, 0.0016, 0.6055], ["O", 0.6144, 0.6294, 0.807], ["O", 0.3515, 0.6947, 0.4032], ["O", 0.3765, 0.1319, 0.8179], ["O", 0.8367, 0.8516, 0.1115], ["O", 0.5888, 0.3214, 0.4737], ["Hf", 0.4477, 0.6739, 0.2305], ["O", 0.6717, 0.1382, 0.7569], ["O", 0.2434, 0.6523, 0.6392], ["O", 0.5647, 0.9661, 0.6985], ["Hf", 0.0569, 0.1281, 0.867], ["Hf", 0.8728, 0.6589, 0.1027], ["B", 0.8642, 0.4367, 0.4755], ["O", 0.5786, 0.33, 0.2313], ["O", 0.0482, 0.4973, 0.8917], ["O", 0.6865, 0.3734, 0.6559], ["Hf", 0.4136, 0.2991, 0.4904], ["O", 0.643, 0.4272, 0.0199], ["O", 0.989, 0.754, 0.9708], ["O", 0.9794, 0.1324, 0.4413], ["Hf", 0.5288, 0.0256, 0.8914]]}, "run_times": ["r²SCAN and HSE06 on the channel's crystal in our DFT code (8 atoms): 15 s on 16 vCPUs (AMD EPYC).", "melt, quench and vibrations of the glass with PET-MAD, 6 runs (110 atoms): 899 to 1,088 s each on 4 vCPUs (Intel Xeon).", "r²SCAN relaxation of the glass in our DFT code, 6 runs (110 atoms): 247 to 1,365 s each on 16 vCPUs (AMD EPYC, Intel Xeon).", "levels of the glass in our DFT code, once with HSE06 and twice with dielectric-dependent PBE0, 6 runs (110 atoms): 320 to 625 s each on 16 vCPUs (AMD EPYC, Intel Xeon).", "melt and quench of the insulator on the channel with PET-MAD, 10 runs (232 atoms): 1,276 to 3,307 s each on 16 vCPUs (AMD EPYC).", "r²SCAN relaxation of the stack in our DFT code, 10 runs (232 atoms): 201 to 681 s each on 16 vCPUs (AMD EPYC, Intel Xeon)."]}